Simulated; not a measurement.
{"subject": "Segregation of Ti in place of Al to the Σ5 (310)[001] symmetric tilt boundary of IrAl (CsCl type)", "series": ["Guests in place of Al at the Σ5 (310)[001] symmetric tilt boundary of IrAl (CsCl type), in which the guest changes", "Ti in place of Al at the grain boundaries of IrAl (CsCl type), in which the boundary changes"], "method": "Plane-wave PAW r²SCAN, at a cutoff of 570 eV, with no spin–orbit coupling, zero-point energy or entropy. The periodic cell has 156 sites and one guest for every 0.85 nm² of the boundary, 9.0 Å from its images. Its size is fixed, and its second boundary, whose atoms are held, is 12.8 Å away. The learned potential PET-MAD proposed forms at the boundary from 33 starts. r²SCAN relaxed 4 of those forms, mostly the likeliest to be lowest. The perfect crystal, in a cell of 128 sites, was searched likewise. Throughout, the perfect crystal included, the guest replaces one Al atom. It may prefer another sort of site, which isn't compared here. A guest beside a vacancy wasn't tried, and a large one may lie lower there. Relaxations ran to 0.015 eV/Å, looser than the program's default, on 4 k-points with a Gaussian smearing of 0.25 eV. Each energy is a single point on 26 k-points, at a smearing of 0.15 eV, with a search for lower electronic states, extrapolated to no smearing. In those the program solves a few k-points and interpolates to the rest, which isn't its default, and the search's trials take a coarser mesh. The other cells' meshes are about as dense. The other methods are such single points on r²SCAN's lowest structures, scaled to their own volume of IrAl: PBEsol (330 eV, lengths × 0.9984) and RPBE (330 eV, lengths × 1.0128). Neighbours are an element's atoms up to 1.25 times as far as its nearest. A segregation energy is a form's energy less that of the guest's lowest form in the perfect crystal, so a negative one means that the boundary binds it. Whether the guest would dissolve or precipitate isn't tested.", "known_errors": "In our tests on 6 cases in conducting compounds, twice the area moved the lowest segregation energy by 0.03 eV on average (3% of the mean size, and at most 0.05 eV), and the change in the work of separation by 0.02 eV on average (2% of the mean size, and at most 0.03 eV). Harder searches on other potentials found a form over 0.05 eV lower, in the bulk or at the boundary, in 1 of 20 random cases, and on the faces in 1 of 20. The wider cells were of NiAl, RuAl and TiN, the searches were in those, ZrN and TaN, and neither had a silicide or an antisite. Perfect IrAl is barely stable against vacancies, and in r²SCAN slightly unstable. ", "lab_check": "Too few measurements could be compared to pass or fail our segregation energies in conducting compounds. Against the only one, a loosely measured free energy in NiAl, r²SCAN bound the guest too strongly, by 438% of the measured size.", "clean_boundary": {"method": "r²SCAN", "crystal": "CsCl type", "sigma": 5, "disorientation_deg": 36.87, "energy_J_m2": 1.369, "excess_volume_A": 0.5, "work_of_separation_J_m2": 3.67, "roomiest_hole_radius_A": 2.25, "roomiest_hole_radius_in_the_bulk_A": 1.67, "repeat_in_coincidence_cells": 1, "found_by": "A search of 1,011 trials on interatomic potentials, ranked by the learned PET-MAD, varied the grains' slide, the boundary's number of atoms and its repeat, at the crystal's composition. r²SCAN relaxed the lowest candidates, and this is the lowest of those that ended soundly, or the simplest that ties with it."}, "in_the_perfect_crystal": [{"form": "in place of Al", "r²SCAN": {"site_without_the_guest": {"neighbours": "8 Ir at a mean 2.59 Å and 6 Al at a mean 2.99 Å", "Voronoi_volume_A3": 13.4}, "guest_to_neighbours_A": {"Ir": [2.61, 2.61, 2.61, 2.61, 2.61, 2.61, 2.61, 2.61], "Al": [3.0, 3.0, 3.0, 3.0, 3.0, 3.0]}, "guest_Voronoi_volume_A3": 13.6, "largest_move_of_the_host_A": 0.02, "guest_Bader_charge_e": 1.6}}], "at_the_boundary": [{"form": "in place of Al, on the plane (the roomiest site)", "such_places_per_nm2": 3.53, "r²SCAN": {"site_without_the_guest": {"neighbours": "8 Ir at a mean 2.72 Å and 6 Al at a mean 3.11 Å", "Voronoi_volume_A3": 15.9}, "guest_to_neighbours_A": {"Ir": [2.7, 2.7, 2.7, 2.7, 2.75, 2.75, 2.75, 2.75], "Al": [3.0, 3.01, 3.15, 3.16, 3.23, 3.23]}, "guest_Voronoi_volume_A3": 16.0, "largest_move_of_the_host_A": 0.03, "guest_Bader_charge_e": 1.63, "segregation_energy_eV": -0.6}}, {"form": "in place of Al, 2.0 Å from the plane", "such_places_per_nm2": 7.06, "r²SCAN": {"site_without_the_guest": {"neighbours": "8 Ir at a mean 2.65 Å and 5 Al at a mean 3.02 Å", "Voronoi_volume_A3": 14.6}, "guest_to_neighbours_A": {"Ir": [2.52, 2.52, 2.7, 2.7, 2.72, 2.72, 2.73, 2.73], "Al": [2.95, 3.0, 3.0, 3.0, 3.2]}, "guest_Voronoi_volume_A3": 14.8, "largest_move_of_the_host_A": 0.04, "guest_Bader_charge_e": 1.61, "segregation_energy_eV": -0.53}}, {"form": "in place of Al, 3.1 Å from the plane (the tightest site)", "such_places_per_nm2": 7.06, "r²SCAN": {"site_without_the_guest": {"neighbours": "8 Ir at a mean 2.58 Å and 6 Al at a mean 3.03 Å", "Voronoi_volume_A3": 13.4}, "guest_to_neighbours_A": {"Ir": [2.49, 2.49, 2.64, 2.64, 2.64, 2.64, 2.67, 2.67], "Al": [2.99, 3.0, 3.0, 3.0, 3.06, 3.19]}, "guest_Voronoi_volume_A3": 13.7, "largest_move_of_the_host_A": 0.06, "guest_Bader_charge_e": 1.62, "segregation_energy_eV": -0.39}}, {"form": "in place of Al, 1.3 Å from the plane", "such_places_per_nm2": 7.06, "r²SCAN": {"site_without_the_guest": {"neighbours": "6 Ir at a mean 2.57 Å and 6 Al at a mean 2.92 Å", "Voronoi_volume_A3": 14.5}, "guest_to_neighbours_A": {"Ir": [2.56, 2.56, 2.63, 2.63, 2.69, 2.69], "Al": [2.57, 2.98, 3.0, 3.0, 3.02, 3.02]}, "guest_Voronoi_volume_A3": 15.2, "largest_move_of_the_host_A": 0.12, "guest_Bader_charge_e": 1.51, "segregation_energy_eV": 0.02}}], "lowest_form": {"segregation_energy_eV": {"r²SCAN": -0.6, "PBEsol": -0.52, "RPBE": -0.52}, "agreement": "The methods agree on the sign. In r²SCAN, PBEsol and RPBE the boundary binds the guest. They span 0.08 eV, or 13% of the largest."}, "cohesion": {"method": "The cell is parted at the weakest cut that was found for the clean boundary (others may be as weak) by 13 Å of vacuum, with a dipole correction, and relaxed. The change in the work of separation is the guest's energy on the faces less that in its lowest form at the boundary (Rice and Wang's measure), so a positive one strengthens it and a negative one embrittles it. This is ideal brittle parting, with no plasticity, and it matters only as far as the guest gathers there. r²SCAN relaxed 3 of the potential's forms on the faces.", "lab_check": "Too few measurements could be compared to pass or fail our changes to cohesion in conducting compounds. r²SCAN had the right sign for 0 of 2 guests that mechanical tests find to strengthen NiAl's boundaries, or for 2 of 2 with the guest left where the cut finds it. No other compound was checked.", "with_the_guest_in_its_lowest_form_on_or_just_under_either_face": {"form": "in place of Al, 2.5 Å beneath the outermost plane of a face that ends in Al", "r²SCAN": {"site_without_the_guest": {"neighbours": "8 Ir at a mean 2.58 Å and 6 Al at a mean 2.98 Å", "Voronoi_volume_A3": 13.2}, "guest_to_neighbours_A": {"Ir": [2.52, 2.52, 2.58, 2.58, 2.67, 2.67, 2.68, 2.68], "Al": [2.74, 2.99, 2.99, 2.99, 3.06, 3.13]}, "guest_Voronoi_volume_A3": 13.6, "largest_move_of_the_host_A": 0.1, "guest_Bader_charge_e": 1.64, "change_in_work_function_eV": -0.04, "segregation_energy_eV": -0.68}, "change_in_work_of_separation_eV_per_guest": {"r²SCAN": -0.08, "PBEsol": -0.12, "RPBE": -0.08}, "at_this_coverage": {"r²SCAN": {"J_m2": -0.02, "percent_of_the_clean_work": -0.4}}, "agreement": "The methods agree on the sign. In r²SCAN, PBEsol and RPBE it lowers the work of separation of the boundary. They span 0.04 eV, or 33% of the largest."}, "with_the_guest_left_where_that_cut_finds_it": {"form": "in place of Al, in the outermost plane of a face that ends in Al", "r²SCAN": {"site_without_the_guest": {"neighbours": "4 Ir at a mean 2.50 Å and 3 Al at a mean 2.90 Å"}, "guest_to_neighbours_A": {"Ir": [2.49, 2.49, 2.55, 2.55], "Al": [2.81, 3.02, 3.02]}, "largest_move_of_the_host_A": 0.07, "guest_Bader_charge_e": 1.41, "change_in_work_function_eV": -0.25, "segregation_energy_eV": 0.02}, "change_in_work_of_separation_eV_per_guest": {"r²SCAN": 0.62, "PBEsol": 0.56, "RPBE": 0.51}, "at_this_coverage": {"r²SCAN": {"J_m2": 0.12, "percent_of_the_clean_work": 3.2}}, "agreement": "The methods agree on the sign. In r²SCAN, PBEsol and RPBE it raises the work of this parting, which isn't the easiest. They span 0.11 eV, or 18% of the largest."}}, "structure": {"about": "The lowest form at the boundary, relaxed in r²SCAN, in Å, from the guest outwards. The boundary is normal to z.", "cell": [[8.981, 0.0, 0.0], [0.0, 9.467, 0.0], [0.0, 0.0, 25.613]], "atoms": "Ti 0.00 0.00 0.00; Ir 1.50 -1.82 1.30; Ir -1.50 -1.82 1.30; Ir 1.50 -1.83 -1.30; Ir -1.50 -1.83 -1.30; Ir 1.49 0.96 -2.10; Ir -1.50 0.96 -2.10; Ir 1.50 0.97 2.10; Ir -1.50 0.97 2.10; Al -3.00 0.02 0.00; Al 3.01 0.02 0.00; Al 0.00 2.88 -1.29; Al 0.00 2.88 1.30; Al 0.00 -0.95 -3.09; Al 0.00 -0.95 3.09; Al 0.00 -3.75 1.96; Al 0.00 -3.76 -1.96; Al 2.99 2.87 -1.30; Al -2.99 2.87 -1.30; Al -2.99 2.87 1.30; Al 2.99 2.87 1.30; Al 3.00 -0.95 -3.09; Al 3.00 -0.95 3.09; Al -3.00 -0.95 -3.09; Al -3.00 -0.95 3.09; Al 0.00 1.86 -4.00; Al 0.00 1.87 4.00; Ir 1.50 4.64 0.00; Ir -1.50 4.64 0.00; Ir -4.49 -1.83 1.30; Ir 4.49 -1.83 -1.30; Ir 4.49 0.96 -2.10; Ir 4.49 0.97 2.10; Ir 1.50 3.83 -3.09; Ir -1.50 3.82 -3.09; Ir -1.50 3.83 3.09; Ir 1.50 3.83 3.09; Ir 1.50 -2.86 4.05; Ir -1.50 -2.86 4.05; Ir 1.50 -2.87 -4.05; Ir -1.50 -2.87 -4.05; Al -3.00 -3.76 1.96; Al 3.00 -3.76 1.96; Al 3.00 -3.77 -1.96; Al -3.00 -3.77 -1.96; Ir 1.50 -0.02 -5.00; Ir -1.50 -0.02 -5.00; Ir 1.50 -0.01 5.00; Ir -1.50 -0.01 5.00; Al 3.00 1.87 -4.01; Al -3.00 1.87 -4.01; Al 3.00 1.87 4.01; Al -3.00 1.87 4.01; Al 0.00 -1.93 5.92; Al 0.00 -1.93 -5.92; Ir -4.49 4.60 0.00; Ir 4.49 3.83 -3.09; Ir -4.49 3.83 3.09; Ir 4.49 -2.86 4.06; Ir 4.49 -2.87 -4.06; Ir 1.49 2.82 -5.91; Ir -1.50 2.82 -5.91; Ir 1.50 2.82 5.91; Ir -1.50 2.82 5.91; Ir 4.49 -0.02 -5.00; Ir 4.49 -0.02 5.00; Al 0.00 -4.73 4.99; Al 0.00 -4.73 -4.99; Al 2.99 -1.93 5.92; Al 2.99 -1.94 -5.92; Al -2.99 -1.93 5.92; Al -2.99 -1.93 -5.92; Al 0.00 0.92 -6.89; Al 0.00 0.92 6.89; Al 2.99 -4.73 4.99; Al -2.99 -4.73 4.99; Al 2.99 -4.73 -4.99; Al -2.99 -4.73 -4.99; Al 2.99 0.92 -6.89; Al 2.99 0.92 6.90; Al -2.99 0.92 -6.90; Al -2.99 0.92 6.90; Ir 4.49 2.81 -5.91; Ir 4.49 2.82 5.91; Ir 1.50 -1.00 -7.81; Ir 1.50 -1.00 7.81; Ir -1.50 -1.00 7.81; Ir -1.50 -1.00 -7.81; Ir 1.50 -3.83 -6.91; Ir 1.50 -3.83 6.91; Ir -1.50 -3.83 -6.91; Ir -1.50 -3.83 6.91; Al 0.00 3.72 -7.83; Al 0.00 3.72 7.83; Ir 4.49 -1.00 -7.81; Ir 4.49 -1.00 7.81; Ir 1.50 1.85 -8.76; Ir 1.49 1.85 8.76; Ir -1.50 1.85 8.76; Ir -1.50 1.85 -8.76; Ir 4.49 -3.83 6.91; Ir 4.49 -3.83 -6.91; Al 2.99 3.72 -7.83; Al 2.99 3.72 7.83; Al -2.99 3.72 -7.83; Al -2.99 3.72 7.83; Al 0.00 -2.88 8.81; Al 0.00 -2.88 -8.81; Al 0.00 -0.06 9.72; Al 0.00 -0.06 -9.72; Al 2.99 -2.88 8.81; Al 2.99 -2.88 -8.81; Al -3.00 -2.88 8.81; Al -2.99 -2.88 -8.81; Ir 4.49 1.85 -8.76; Ir 4.49 1.85 8.76; Al 2.99 -0.06 9.72; Al 2.99 -0.06 -9.72; Al -3.00 -0.06 -9.72; Al -3.00 -0.06 9.72; Ir 1.50 4.62 9.73; Ir 1.50 4.62 -9.73; Ir -1.50 4.62 9.73; Ir -1.50 4.62 -9.73; Ir 1.50 -1.98 -10.71; Ir 1.49 -1.98 10.71; Ir -1.50 -1.98 -10.71; Ir -1.50 -1.98 10.71; Al 0.00 2.74 -10.85; Al 0.00 2.74 10.85; Al 2.99 2.74 -10.85; Al 2.99 2.74 10.85; Al -3.00 2.74 -10.85; Al -3.00 2.74 10.85; Ir 1.50 0.80 -11.52; Ir 1.50 0.80 11.52; Ir -1.50 0.80 -11.52; Ir -1.50 0.80 11.52; Ir 4.49 4.62 9.73; Ir 4.49 4.62 -9.73; Ir 4.49 -1.98 10.72; Ir -4.49 -1.98 -10.72; Al 0.00 -3.88 11.51; Al 0.00 -3.88 -11.51; Ir 4.49 0.80 -11.52; Ir 4.49 0.80 11.52; Al 2.99 -3.88 11.51; Al -3.00 -3.88 11.51; Al 2.99 -3.88 -11.51; Al -3.00 -3.88 -11.51; Al 0.00 -1.05 12.81; Al 2.99 -1.05 12.81; Al -3.00 -1.05 12.81; Ir 1.50 3.84 12.81; Ir -1.50 3.84 12.81; Ir 4.49 3.84 12.81"}, "run_times": ["relaxations with the learned potential PET-MAD, which propose the guest's sites, 3 runs (128 to 156 atoms): 35 to 99 s each on 16 vCPUs (AMD EPYC, Intel Xeon).", "r²SCAN relaxation, 8 runs (128 to 156 atoms): 139 to 1,260 s each on 8 vCPUs (AMD EPYC, Intel Xeon).", "r²SCAN single point, with a search for lower electronic states, in the DFT code, 3 runs (128 to 156 atoms): 34 to 68 s each on one H200.", "r²SCAN single point, with a search for lower electronic states, in the DFT code, 5 runs (128 to 156 atoms): 241 to 1,604 s each on 16 vCPUs (AMD EPYC, Intel Xeon).", "PBEsol stresses of the perfect crystal, for its lattice, in the DFT code (2 atoms): 8 s on 16 vCPUs (AMD EPYC).", "PBEsol single point, with a search for lower electronic states, in the DFT code, 3 runs (128 to 156 atoms): 207 to 460 s each on 16 vCPUs (AMD EPYC, Intel Xeon).", "PBEsol single point, with a search for lower electronic states, in the DFT code (128 atoms): 16 s on one H200.", "RPBE stresses of the perfect crystal, for its lattice, in the DFT code (2 atoms): 8 s on 16 vCPUs (AMD EPYC).", "RPBE single point, with a search for lower electronic states, in the DFT code, 3 runs (128 to 156 atoms): 150 to 288 s each on 16 vCPUs (AMD EPYC).", "RPBE single point, with a search for lower electronic states, in the DFT code, 2 runs (128 to 156 atoms): 29 s each on one H200.", "r²SCAN relaxation, 4 runs (156 atoms): 204 to 1,137 s each on 16 vCPUs (AMD EPYC, Intel Xeon).", "r²SCAN relaxation (156 atoms): 14 s on one H100.", "r²SCAN single point, with a search for lower electronic states, in the DFT code, 2 runs (156 atoms): 77 to 80 s each on one H100.", "PBEsol single point, with a search for lower electronic states, in the DFT code, 3 runs (156 atoms): 28 to 32 s each on one H100.", "RPBE single point, with a search for lower electronic states, in the DFT code, 2 runs (156 atoms): 28 to 44 s each on one H100."]}